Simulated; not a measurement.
{"material": "amorphous Al₆₃Mg₂₁Zr₁₆ oxide", "nominal_atomic_percent": {"Al": 25.45, "Mg": 8.48, "O": 59.6, "Zr": 6.46}, "how_its_cells_were_made": "The learned potential PET-MAD-S 1.6 cooled 6 melts of about 102 atoms (starting temperature 3000 to 3700 K) at 67 to 81 K/ps, with its pressure corrected to DFT's, to 45% of their starting temperature, and then to 300 K in a few ps. VASP, in r²SCAN+rVV10 without spin, then relaxed each glass's atoms and volume at 0 K. Springs kept the hot anions from pairing. So fast a quench leaves more disorder than a real glass has, and the composition may really crystallise or unmix.", "cells": 6, "density": {"method": "The volume that VASP's r²SCAN+rVV10 gave after the learned potential's quench.", "known_error": "It was 4% from the measured density (root mean square) in 45 oxide glasses and dense films.", "g_per_cm3": 3.69}, "thermal_conductivity": {"method": "Calculated by the harmonic theory of Allen and Feldman, in r²SCAN+rVV10 without spin, by our plane-wave PAW DFT code. That relaxed each cell's atoms again at its volume, to 0.003 eV/Å, and found its force constants by perturbation theory, at 500 eV and Γ. They were interpolated to 4×4×4 wavevectors, with the long-ranged forces of the Born charges. A mode's diffusivity sums its couplings to the others by the heat flux, and we gave that sum's delta function a Gaussian's standard deviation of 1.4 meV, which is four spacings of the lower half of the modes. The modes have Bose–Einstein statistics, and the structure is frozen at every temperature. Anharmonicity, the long free paths of sound waves, any electrons' heat and a film's interfaces are left out.", "known_error": "It usually reads low, and it failed its check on films. For about 55 bulk oxide glasses at room temperature, it gave a median 0.8 of the measured value, and 0.65 to 1.1 for eight in ten. About a quarter of those were measured as diffusivities, which we multiplied by our own heat capacities. For 19 oxide and nitride films the median was 0.8 too, but that range was 0.5 to 1.6, and it predicted the changes between one laboratory's films no better than assuming none. In–Zn and In–Ga–Zn oxides read 0.45 to 0.75, and no oxide of Hf or Zr could be checked. Other temperatures are nearly unchecked, and the cold values can be much lower still, as Si₃N₄'s was at 100 K.", "numerical_tests": "In tests on three to fourteen oxide cells each, other k-points, a higher cutoff or HSE06 moved the value at 300 K by under 2%. Twice the atoms moved Al₂O₃'s by 2%, and SiO₂'s by −1 ± 8%. VASP's force constants, with our own sum, agreed within 3% in two cells.", "cautions": ["Some of these results are doubtful; see the notes after them."], "at_300_k_w_per_m_k": 1.33, "its_standard_error_over_the_cells": 0.03, "by_cell_at_300_k_w_per_m_k": {"1": 1.38, "2": 1.38, "3": 1.38, "4": 1.24, "5": 1.26, "6": 1.34}, "thermal_diffusivity_at_300_k_mm2_per_s": 0.517, "by_temperature_w_per_m_k": {"100 K": 0.524, "150 K": 0.819, "200 K": 1.05, "250 K": 1.21, "300 K": 1.33, "400 K": 1.48, "500 K": 1.57, "600 K": 1.62}, "notes_on_the_results": {"cautions": ["In cell 2, the Bragg reflections are near or over our limit for a glass, so there may be some crystalline order.", "In cell 1, some interpolated modes away from Γ are imaginary, and are left out."]}}, "minimum_thermal_conductivity": {"method": "Cahill and Pohl's formula, for comparison, with the speeds of sound from Voigt's averages of VASP's r²SCAN+rVV10 elastic constants. For those a learned potential proposed how the ions follow a strain.", "known_error": "For about 75 oxides and nitrides, the value at 300 K was a median 1.0 times the measured one, and 0.7 to 1.6 for eight in ten. Such cells' Young's moduli average about a fifth under the measured ones, so the speeds are probably a tenth low.", "longitudinal_and_transverse_speeds_km_per_s": [7.17, 3.97], "at_300_k_w_per_m_k": 1.3, "at_high_temperature_w_per_m_k": 1.7}, "thermodynamics": {"method": "Our harmonic sums over the same r²SCAN+rVV10 modes of our DFT code, at constant volume.", "known_error": "They weren't checked against measurements. They leave out anharmonicity, expansion, the glass transition and the configurational entropy.", "heat_capacity_j_per_g_k": {"100 K": 0.213, "150 K": 0.37, "200 K": 0.505, "250 K": 0.614, "300 K": 0.697, "400 K": 0.809, "500 K": 0.875, "600 K": 0.916}, "vibrational_entropy_at_300_k_j_per_k_and_mole_of_atoms": 14.6, "zero_point_energy_mev_per_atom": 83.7}, "vibrations": {"method": "Our sums over the same harmonic r²SCAN+rVV10 modes and Allen–Feldman diffusivities of our DFT code, with the cells pooled. A participation ratio is 1 where all atoms share a mode's energy equally.", "known_error": "They weren't checked against measurements. In four cells of various glasses, VASP's wavenumbers agreed within about 5 cm⁻¹ (root mean square). So small a cell describes the lowest band poorly, and overstates a localised mode's participation ratio.", "columns": ["per cent of the modes", "their mean diffusivity in mm²/s", "per cent of the conductivity at 300 K", "their mean participation ratio at Γ", "per cent of the infrared intensity at Γ, by the Born charges of every cell"], "by_wavenumber_per_cm": {"0 to 100": [3.1, 1.097, 9.6, 0.24, 0.6], "100 to 200": [12.0, 0.652, 21.2, 0.36, 3.5], "200 to 300": [15.4, 0.579, 22.6, 0.47, 8.1], "300 to 400": [15.3, 0.53, 18.4, 0.48, 11.8], "400 to 500": [14.0, 0.447, 12.3, 0.46, 17.3], "500 to 600": [12.6, 0.361, 7.5, 0.41, 19.8], "600 to 700": [10.5, 0.289, 4.1, 0.34, 18.4], "700 to 800": [9.1, 0.271, 2.6, 0.28, 11.4], "800 to 900": [6.4, 0.254, 1.4, 0.19, 7.2], "900 to 1000": [1.5, 0.181, 0.2, 0.07, 1.7], "1000 to 1100": [0.1, 0.035, 0.0, 0.02, 0.1]}}, "dielectric_response": {"method": "Perturbation theory in r²SCAN+rVV10 by our DFT code, on a shifted 2×2×2 mesh, with the ions' part from the harmonic modes at Γ. One soft mode can dominate that part in a cell, so these are medians over every cell.", "known_error": "These weren't themselves checked against measurements. In 356 oxide cells both constants were a median 2% above those of a method in VASP, whose static constant erred by about 25% against measured oxides. That one was 1.6 to 1.8 times too high for five of nine films with much La or Zr, and only 0.4 to 0.6 of the four highest measured constants, those of Nb₂O₅, SrTa₂O₆, LaLuO₃ and a bismuth borate.", "electronic_dielectric_constant": 3.21, "static_dielectric_constant": 12.2, "mean_born_charges_e": {"Al": 2.82, "Mg": 2.07, "O": -1.99, "Zr": 4.56}}, "run_times": ["r²SCAN+rVV10 relaxation, perturbation theory with a field and Allen–Feldman sums in our DFT code, 6 runs (101 to 104 atoms): 387 to 447 s each on 16 vCPUs (AMD EPYC)."]}